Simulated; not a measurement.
{"formula": "InAlF4", "space_group": "C2/c", "property": "elastic stiffness", "method": {"name": "r²SCAN, from the stresses under strains of about 1% with the atoms relaxed, at 0 K", "program": "dft", "known_error": "In our tests of r²SCAN on semiconductors and insulators without moments, the bulk modulus was typically 6% from the measured one (167 crystals), and the shear modulus 4%, mostly too high (57)."}, "notes": ["The constants are the independent ones, in Voigt's notation, with x along a and y in the plane of a and b.", "The first three moduli are a polycrystal's, as Hill's means of Reuss's and Voigt's bounds, and they give the sound speeds and the Debye temperature. The hydrostatic bulk modulus is a single crystal's, in the limit of zero pressure. The minimum conductivity is Cahill's estimate of what vibrations alone would carry in the same solid fully disordered, at high temperature, and isn't the crystal's.", "An elastically stable crystal can still have unstable vibrations.", "The remaining notes are on the crystal's structure and ground state.", "The gap of a halide in r²SCAN is typically 25 to 35% too narrow, by our tests."], "caution": "Some of these results are doubtful; see the notes after them.", "structure": {"cell": {"a": 13.576, "b": 4.956, "c": 5.133, "beta": 111.31}, "sites": [["In", "4e", 0, 0.2401, 0.25], ["Al", "4c", 0.25, 0.25, 0], ["F", "8f", 0.1158, 0.3527, 0.8809], ["F", "8f", 0.219, 0.0267, 0.6956]], "relaxed_in": "r²SCAN", "starting_structure": "a calculated one from the Alexandria database"}, "values": {"bulk_modulus_GPa": 46.1, "shear_modulus_GPa": 21.0, "young_modulus_GPa": 54.6, "poisson_ratio": 0.3, "elastically_stable": true, "elastic_constants_GPa": {"C11": 76.1, "C12": 27.8, "C13": 37.3, "C22": 79.6, "C23": 28.8, "C33": 71.5, "C44": 56.5, "C55": 19.2, "C66": 34.0, "C15": 15.5, "C25": 2.5, "C35": -15.7, "C46": -8.5}, "density_g_per_cm3": 4.5, "hydrostatic_bulk_modulus_GPa": 46.1, "bulk_modulus_bounds_GPa": [46.1, 46.1], "shear_modulus_bounds_GPa": [11.1, 30.8], "universal_anisotropy_index": 8.9, "bulk_over_shear_modulus": 2.2, "young_moduli_along_x_y_z_GPa": [21.0, 63.0, 17.8], "linear_compressibilities_along_x_y_z_per_TPa": [7.23, 7.58, 6.91], "longitudinal_sound_speed_km_per_s": 4.06, "transverse_sound_speed_km_per_s": 2.16, "mean_sound_speed_km_per_s": 2.41, "debye_temperature_K": 302, "minimum_lattice_thermal_conductivity_W_per_m_K": 0.83}, "ground_state": {"method": "r²SCAN", "program": "dft", "energy_above_hull_meV_per_atom": 22, "magnetic_order": "none"}, "notes_on_the_results": {"notes": ["The crystal is so anisotropic that its polycrystal's shear modulus, and what follows from that, is only a rough guide."]}, "run_times": {"this_property": ["r²SCAN relaxation in a fixed cell for the elastic constants, 9 runs (12 atoms, 120 k-points): from 7 s (1 step) to 21 s (5 steps) on 16 vCPUs (AMD EPYC), summing to 2.1 min."]}}